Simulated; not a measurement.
{"formula": "NiRh4Pt5", "space_group": "Pmmm", "property": "Bader charges", "method": {"name": "r²SCAN, with Bader's analysis of the density", "program": "our DFT code", "known_error": "In our tests on over 100 crystals, our DFT code's and VASP's mean charges of an element differed by 0.01 e in the median, and by about 0.3 e at most, in perchlorates, where our DFT code's match a calculation with all the electrons."}, "notes": ["Sites are numbered by element in the order of the structure's list, and are given only where an element's atoms differ by 0.05 e or more.", "A Bader charge is not an oxidation state: in a salt it's usually smaller, and in an alloy it also counts how the atoms share the space.", "Our own script averages the atoms' charges, and gives any maximum of the density on a bond between two like atoms of a non-metal or metalloid to those atoms.", "Electrons between the atoms, as in an electride, count as an atom's unless the density has a maximum there.", "The values leave out spin–orbit coupling.", "The remaining notes are on the crystal's structure and ground state.", "The magnetic orders were compared without spin–orbit coupling, which is strong on Rh, and can change which is lowest.", "r²SCAN can give a metal moments that are too large, or that the real one lacks, and can choose the wrong order."], "caution": "The crystal's structure or ground state is in some doubt; see the notes after the results.", "values": {"mean_charges_e": {"Ni": 0.44, "Rh": 0.19, "Pt": -0.24}, "charges_of_unlike_sites_e": {"Pt1": -0.19, "Pt2": -0.29, "Pt3": -0.2}, "mean_basin_volumes_Å3": {"Ni": 10.3, "Rh": 13.5, "Pt": 15.8}}, "structure": {"cell": {"a": 2.729, "b": 3.842, "c": 13.63}, "sites": [["Ni", "1a", 0, 0, 0], ["Rh", "2q", 0, 0, 0.1961], ["Rh", "2q", 0, 0, 0.3994], ["Pt", "1h", 0.5, 0.5, 0.5], ["Pt", "2t", 0.5, 0.5, 0.0959], ["Pt", "2t", 0.5, 0.5, 0.2968]], "relaxed_in": "r²SCAN", "starting_structure": "a calculated one from the Alexandria database"}, "ground_state": {"method": "r²SCAN", "program": "our DFT code", "energy_above_hull_meV_per_atom": 21, "magnetic_order": "antiferromagnetic", "kind_of_order_is_decided_in_this_method": false}, "notes_on_the_results": {"notes": ["The remaining notes are on the crystal's structure and ground state.", "The magnetic order is undecided, since the lowest states are too close to rank with confidence."]}, "run_times": {"this_property": ["Our DFT code, r²SCAN single point with Bader charges (20 atoms, 308 k-points, spin-polarised): 2.2 min on 16 vCPUs (AMD EPYC)."]}}